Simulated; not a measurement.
{"series": "Core levels after adsorption of AlEt3 on α-cristobalite SiO₂(101)", "what_changes": "how the surface is ended", "about": "These values are gathered from the members' own records, and the series may have further members that aren't given here. A pair of members is compared in the methods that have both. The methods disagree on it if two put it in opposite orders, each by more than any stated margin, and it's otherwise too close to tell if one is within that margin. Signs are counted likewise. A percentage is null where the mean size is within the margin. Agreement between methods doesn't show that they're right.", "quantities": [{"quantity": "Al 2p3/2 binding energy from the clean face's vacuum level, in eV", "methods_and_checks": ["Plane-wave PAW DFT in VASP 6.6.1, as the difference of total energies with and without a core hole, corrected on a surface for the hole's periodic images. Each functional takes the same structure, which r²SCAN+rVV10 in our DFT code relaxed, mostly from a learned potential's proposal. Each element's binding energies are tied to one measured line, so the functionals' agreement on their size shows little, and it's their changes between members that test them. The runs have a frozen core, and on our test molecules r²SCAN's 2p shifts of Al, Si, P and S were on average 6 to 7% larger than all-electron PySCF's, by up to 0.6 eV, and some metals' were off by as large a share or more. A small shift whose initial- and final-state parts nearly cancel can be off by a larger one. A member with unlike atoms of an element gives the sort that its note names. Unless the quantity names an element, that atom can be of another element from one member to the next, as the one that binds comes first. Outside metals each face has its own zero, its vacuum level, so a change of binding energy between faces includes that of their potentials, and spectra wouldn't show it as it stands. Members can differ in their site and coverage, and their own records have the known errors."], "members": [{"member": "α-cristobalite SiO₂(101) with 4.9 single silanols per nm²", "note": "2p3/2 of Al in AlEt3, bonded to 3 C, and to O of the surface; its sort is unchecked against measurements", "r²SCAN": 77.53, "HSE06": 77.48, "PBEsol": 77.45}, {"member": "α-cristobalite SiO₂(101) with 2.4 OSiMe₃ and 2.4 OH per nm²", "note": "2p3/2 of Al in AlEt3, bonded to 3 C, and to O of the surface; its sort is unchecked against measurements", "r²SCAN": 76.89, "HSE06": 76.82, "PBEsol": 76.81}], "agreement": {"margin": 0.1, "all methods": {"on_each_member's_sign": {"agree": 2, "disagree": 0}, "on_each_pair's_order": {"agree": 1, "disagree": 0}}, "HSE06 against r²SCAN": {"on_each_member's_sign": {"agree": 2, "disagree": 0}, "on_each_pair's_order": {"agree": 1, "disagree": 0}, "mean_difference": -0.06, "mean_absolute_difference_as_percent_of_the_mean_size": 0.1, "mean_absolute_difference_in_changes_between_members_as_percent_of_their_mean_size": 3.1}, "PBEsol against r²SCAN": {"on_each_member's_sign": {"agree": 2, "disagree": 0}, "on_each_pair's_order": {"agree": 1, "disagree": 0}, "mean_difference": -0.08, "mean_absolute_difference_as_percent_of_the_mean_size": 0.1, "mean_absolute_difference_in_changes_between_members_as_percent_of_their_mean_size": 0.0}}}, {"quantity": "shift from free AlEt3's Al bonded to 3 C, in eV", "methods_and_checks": ["Plane-wave PAW DFT in VASP 6.6.1, as the difference of total energies with and without a core hole, corrected on a surface for the hole's periodic images. Each functional takes the same structure, which r²SCAN+rVV10 in our DFT code relaxed, mostly from a learned potential's proposal. Each element's binding energies are tied to one measured line, so the functionals' agreement on their size shows little, and it's their changes between members that test them. The runs have a frozen core, and on our test molecules r²SCAN's 2p shifts of Al, Si, P and S were on average 6 to 7% larger than all-electron PySCF's, by up to 0.6 eV, and some metals' were off by as large a share or more. A small shift whose initial- and final-state parts nearly cancel can be off by a larger one. A member with unlike atoms of an element gives the sort that its note names. Unless the quantity names an element, that atom can be of another element from one member to the next, as the one that binds comes first. Outside metals each face has its own zero, its vacuum level, so a change of binding energy between faces includes that of their potentials, and spectra wouldn't show it as it stands. Members can differ in their site and coverage, and their own records have the known errors."], "members": [{"member": "α-cristobalite SiO₂(101) with 4.9 single silanols per nm²", "note": "2p3/2 of Al in AlEt3, bonded to 3 C, and to O of the surface; counted from free AlEt3's Al bonded to 3 C; its sort is unchecked against measurements", "r²SCAN": -1.37, "HSE06": -1.4, "PBEsol": -1.42}, {"member": "α-cristobalite SiO₂(101) with 2.4 OSiMe₃ and 2.4 OH per nm²", "note": "2p3/2 of Al in AlEt3, bonded to 3 C, and to O of the surface; counted from free AlEt3's Al bonded to 3 C; its sort is unchecked against measurements", "r²SCAN": -2.01, "HSE06": -2.06, "PBEsol": -2.07}], "agreement": {"margin": 0.1, "all methods": {"on_each_member's_sign": {"agree": 2, "disagree": 0}, "on_each_pair's_order": {"agree": 1, "disagree": 0}}, "HSE06 against r²SCAN": {"on_each_member's_sign": {"agree": 2, "disagree": 0}, "on_each_pair's_order": {"agree": 1, "disagree": 0}, "mean_difference": -0.04, "mean_absolute_difference_as_percent_of_the_mean_size": 2.4, "mean_absolute_difference_in_changes_between_members_as_percent_of_their_mean_size": 3.1}, "PBEsol against r²SCAN": {"on_each_member's_sign": {"agree": 2, "disagree": 0}, "on_each_pair's_order": {"agree": 1, "disagree": 0}, "mean_difference": -0.055, "mean_absolute_difference_as_percent_of_the_mean_size": 3.3, "mean_absolute_difference_in_changes_between_members_as_percent_of_their_mean_size": 1.6}}}, {"quantity": "C 1s binding energy from the clean face's vacuum level, in eV", "methods_and_checks": ["Plane-wave PAW DFT in VASP 6.6.1, as the difference of total energies with and without a core hole, corrected on a surface for the hole's periodic images. Each functional takes the same structure, which r²SCAN+rVV10 in our DFT code relaxed, mostly from a learned potential's proposal. Each element's binding energies are tied to one measured line, so the functionals' agreement on their size shows little, and it's their changes between members that test them. The runs have a frozen core, and on our test molecules r²SCAN's 2p shifts of Al, Si, P and S were on average 6 to 7% larger than all-electron PySCF's, by up to 0.6 eV, and some metals' were off by as large a share or more. A small shift whose initial- and final-state parts nearly cancel can be off by a larger one. A member with unlike atoms of an element gives the sort that its note names. Unless the quantity names an element, that atom can be of another element from one member to the next, as the one that binds comes first. Outside metals each face has its own zero, its vacuum level, so a change of binding energy between faces includes that of their potentials, and spectra wouldn't show it as it stands. Members can differ in their site and coverage, and their own records have the known errors."], "members": [{"member": "α-cristobalite SiO₂(101) with 4.9 single silanols per nm²", "note": "1s of C in AlEt3, bonded to 2 H, C and Al; its sort is unchecked against measurements", "r²SCAN": 288.46, "HSE06": 288.5, "PBEsol": 288.57}, {"member": "α-cristobalite SiO₂(101) with 2.4 OSiMe₃ and 2.4 OH per nm²", "note": "1s of C in AlEt3, bonded to 2 H, C and Al; the mean of 2 at 287.52 and 1 at 287.89 in r²SCAN; its sort is unchecked against measurements", "r²SCAN": 287.64, "HSE06": 287.66, "PBEsol": 287.74}], "agreement": {"margin": 0.1, "all methods": {"on_each_member's_sign": {"agree": 2, "disagree": 0}, "on_each_pair's_order": {"agree": 1, "disagree": 0}}, "HSE06 against r²SCAN": {"on_each_member's_sign": {"agree": 2, "disagree": 0}, "on_each_pair's_order": {"agree": 1, "disagree": 0}, "mean_difference": 0.03, "mean_absolute_difference_as_percent_of_the_mean_size": 0.0, "mean_absolute_difference_in_changes_between_members_as_percent_of_their_mean_size": 2.4}, "PBEsol against r²SCAN": {"on_each_member's_sign": {"agree": 2, "disagree": 0}, "on_each_pair's_order": {"agree": 1, "disagree": 0}, "mean_difference": 0.105, "mean_absolute_difference_as_percent_of_the_mean_size": 0.0, "mean_absolute_difference_in_changes_between_members_as_percent_of_their_mean_size": 1.2}}}, {"quantity": "shift from free AlEt3's C bonded to 2 H, C and Al, in eV", "methods_and_checks": ["Plane-wave PAW DFT in VASP 6.6.1, as the difference of total energies with and without a core hole, corrected on a surface for the hole's periodic images. Each functional takes the same structure, which r²SCAN+rVV10 in our DFT code relaxed, mostly from a learned potential's proposal. Each element's binding energies are tied to one measured line, so the functionals' agreement on their size shows little, and it's their changes between members that test them. The runs have a frozen core, and on our test molecules r²SCAN's 2p shifts of Al, Si, P and S were on average 6 to 7% larger than all-electron PySCF's, by up to 0.6 eV, and some metals' were off by as large a share or more. A small shift whose initial- and final-state parts nearly cancel can be off by a larger one. A member with unlike atoms of an element gives the sort that its note names. Unless the quantity names an element, that atom can be of another element from one member to the next, as the one that binds comes first. Outside metals each face has its own zero, its vacuum level, so a change of binding energy between faces includes that of their potentials, and spectra wouldn't show it as it stands. Members can differ in their site and coverage, and their own records have the known errors."], "members": [{"member": "α-cristobalite SiO₂(101) with 4.9 single silanols per nm²", "note": "1s of C in AlEt3, bonded to 2 H, C and Al; counted from free AlEt3's C bonded to 2 H, C and Al; its sort is unchecked against measurements", "r²SCAN": -0.9, "HSE06": -0.9, "PBEsol": -0.91}, {"member": "α-cristobalite SiO₂(101) with 2.4 OSiMe₃ and 2.4 OH per nm²", "note": "1s of C in AlEt3, bonded to 2 H, C and Al; the mean of 2 at -1.84 and 1 at -1.48 in r²SCAN; counted from free AlEt3's C bonded to 2 H, C and Al; its sort is unchecked against measurements", "r²SCAN": -1.72, "HSE06": -1.73, "PBEsol": -1.74}], "agreement": {"margin": 0.1, "all methods": {"on_each_member's_sign": {"agree": 2, "disagree": 0}, "on_each_pair's_order": {"agree": 1, "disagree": 0}}, "HSE06 against r²SCAN": {"on_each_member's_sign": {"agree": 2, "disagree": 0}, "on_each_pair's_order": {"agree": 1, "disagree": 0}, "mean_difference": -0.005, "mean_absolute_difference_as_percent_of_the_mean_size": 0.4, "mean_absolute_difference_in_changes_between_members_as_percent_of_their_mean_size": 1.2}, "PBEsol against r²SCAN": {"on_each_member's_sign": {"agree": 2, "disagree": 0}, "on_each_pair's_order": {"agree": 1, "disagree": 0}, "mean_difference": -0.015, "mean_absolute_difference_as_percent_of_the_mean_size": 1.1, "mean_absolute_difference_in_changes_between_members_as_percent_of_their_mean_size": 1.2}}}, {"quantity": "shift from free AlEt3's C bonded to 3 H and C, in eV", "methods_and_checks": ["Plane-wave PAW DFT in VASP 6.6.1, as the difference of total energies with and without a core hole, corrected on a surface for the hole's periodic images. Each functional takes the same structure, which r²SCAN+rVV10 in our DFT code relaxed, mostly from a learned potential's proposal. Each element's binding energies are tied to one measured line, so the functionals' agreement on their size shows little, and it's their changes between members that test them. The runs have a frozen core, and on our test molecules r²SCAN's 2p shifts of Al, Si, P and S were on average 6 to 7% larger than all-electron PySCF's, by up to 0.6 eV, and some metals' were off by as large a share or more. A small shift whose initial- and final-state parts nearly cancel can be off by a larger one. A member with unlike atoms of an element gives the sort that its note names. Unless the quantity names an element, that atom can be of another element from one member to the next, as the one that binds comes first. Outside metals each face has its own zero, its vacuum level, so a change of binding energy between faces includes that of their potentials, and spectra wouldn't show it as it stands. Members can differ in their site and coverage, and their own records have the known errors."], "members": [{"member": "α-cristobalite SiO₂(101) with 4.9 single silanols per nm²", "note": "1s of C in AlEt3, bonded to 3 H and C; counted from free AlEt3's C bonded to 3 H and C; its sort is unchecked against measurements", "r²SCAN": -0.91, "HSE06": -0.91, "PBEsol": -0.95}, {"member": "α-cristobalite SiO₂(101) with 2.4 OSiMe₃ and 2.4 OH per nm²", "note": "1s of C in AlEt3, bonded to 3 H and C; counted from free AlEt3's C bonded to 3 H and C; its sort is unchecked against measurements", "r²SCAN": -1.43, "HSE06": -1.43, "PBEsol": -1.45}], "agreement": {"margin": 0.1, "all methods": {"on_each_member's_sign": {"agree": 2, "disagree": 0}, "on_each_pair's_order": {"agree": 1, "disagree": 0}}, "HSE06 against r²SCAN": {"on_each_member's_sign": {"agree": 2, "disagree": 0}, "on_each_pair's_order": {"agree": 1, "disagree": 0}, "mean_difference": 0.0, "mean_absolute_difference_as_percent_of_the_mean_size": 0.0, "mean_absolute_difference_in_changes_between_members_as_percent_of_their_mean_size": 0.0}, "PBEsol against r²SCAN": {"on_each_member's_sign": {"agree": 2, "disagree": 0}, "on_each_pair's_order": {"agree": 1, "disagree": 0}, "mean_difference": -0.03, "mean_absolute_difference_as_percent_of_the_mean_size": 2.6, "mean_absolute_difference_in_changes_between_members_as_percent_of_their_mean_size": 3.8}}}, {"quantity": "shift from the substrate's own line, of a surface atom that the species has changed, in eV", "methods_and_checks": ["Plane-wave PAW DFT in VASP 6.6.1, as the difference of total energies with and without a core hole, corrected on a surface for the hole's periodic images. Each functional takes the same structure, which r²SCAN+rVV10 in our DFT code relaxed, mostly from a learned potential's proposal. Each element's binding energies are tied to one measured line, so the functionals' agreement on their size shows little, and it's their changes between members that test them. The runs have a frozen core, and on our test molecules r²SCAN's 2p shifts of Al, Si, P and S were on average 6 to 7% larger than all-electron PySCF's, by up to 0.6 eV, and some metals' were off by as large a share or more. A small shift whose initial- and final-state parts nearly cancel can be off by a larger one. A member with unlike atoms of an element gives the sort that its note names. Unless the quantity names an element, that atom can be of another element from one member to the next, as the one that binds comes first. Outside metals each face has its own zero, its vacuum level, so a change of binding energy between faces includes that of their potentials, and spectra wouldn't show it as it stands. Members can differ in their site and coverage, and their own records have the known errors."], "members": [{"member": "α-cristobalite SiO₂(101) with 4.9 single silanols per nm²", "note": "1s of surface O bonded to H and Si, and to Al of the species; its sort is unchecked against measurements", "r²SCAN": 1.3, "HSE06": 1.29, "PBEsol": 1.21}, {"member": "α-cristobalite SiO₂(101) with 2.4 OSiMe₃ and 2.4 OH per nm²", "note": "1s of surface O bonded to H and Si, and to Al of the species; its sort is unchecked against measurements", "r²SCAN": 1.59, "HSE06": 1.57, "PBEsol": 1.48}], "agreement": {"margin": 0.1, "all methods": {"on_each_member's_sign": {"agree": 2, "disagree": 0}, "on_each_pair's_order": {"agree": 1, "disagree": 0}}, "HSE06 against r²SCAN": {"on_each_member's_sign": {"agree": 2, "disagree": 0}, "on_each_pair's_order": {"agree": 1, "disagree": 0}, "mean_difference": -0.015, "mean_absolute_difference_as_percent_of_the_mean_size": 1.0, "mean_absolute_difference_in_changes_between_members_as_percent_of_their_mean_size": 3.4}, "PBEsol against r²SCAN": {"on_each_member's_sign": {"agree": 2, "disagree": 0}, "on_each_pair's_order": {"agree": 1, "disagree": 0}, "mean_difference": -0.1, "mean_absolute_difference_as_percent_of_the_mean_size": 6.9, "mean_absolute_difference_in_changes_between_members_as_percent_of_their_mean_size": 6.9}}}]}